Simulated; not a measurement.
{"formula": "AuSbTe2", "space_group": "R-3m", "property": "orbital make-up of the electronic states", "method": {"name": "r²SCAN+rVV10, with Löwdin's projections of the states", "program": "our DFT code", "known_error": "In our tests on 61 crystals, our DFT code and VASP agreed within 0.05 eV on a centre and 1 point on a share nine times in ten, but another choice of orbitals often changes a share by 10 to 60% of itself, and typically moves a centre by 0.1 eV, or by 0.3 for an early metal's d and 0.7 for a metal's p."}, "notes": ["Our DFT code projects the states on free atoms' orbitals, made orthogonal by Löwdin's method, and our own script averages over energy, so counts and shares are approximate.", "A shell's centre is the mean energy of the middle 80% of its filled states, over all its element's atoms, and its marks are the means around their 10% and 90% points. Its count includes its share of the bonds, so a formally empty shell has one too.", "Energies are from the Fermi level, and states are counted down to −12 eV, or −17 for Sb 5s, Sb 5p, Te 5s and Te 5p. A shell may have gaps between its marks, so its centre is a mean and needn't be a level. Weight in a distant band can pull a mark far out, and the centre too.", "Densities of states are of both spins, and are converged to about 5%, except beside narrow peaks and in dips. Those at the Fermi level are averaged over about 0.1 eV, so beside a steep edge they take in its tail.", "The rest of the states lies in shells that aren't named, such as most elements' outer s, or in no orbital, as between the atoms. Most metals' empty p shells aren't projected on, so their neighbours' counts and shares take in part of that weight.", "These states are calculated without spin–orbit coupling, which would split Au 5d, Sb 5p and Te 5p."], "structure": {"cell": {"a": 4.253, "c": 20.573}, "sites": [["Au", "3a", 0, 0, 0], ["Sb", "3b", 0, 0, 0.5], ["Te", "6c", 0, 0, 0.2569]], "relaxed_in": "r²SCAN+rVV10", "starting_structure": "a calculated one from the Alexandria database"}, "values": {"filled_shells": {"Au 5d": {"electrons_per_atom": 9.7, "centre_eV": -4.39, "lower_mark_eV": -5.5, "upper_mark_eV": -2.7}, "Sb 5s": {"electrons_per_atom": 1.9, "centre_eV": -9.2, "lower_mark_eV": -12.8, "upper_mark_eV": -3.2}, "Sb 5p": {"electrons_per_atom": 2.9, "centre_eV": -3.65, "lower_mark_eV": null, "upper_mark_eV": -1.0}, "Te 5s": {"electrons_per_atom": 1.9, "centre_eV": -11.78, "lower_mark_eV": -13.1, "upper_mark_eV": -6.0}, "Te 5p": {"electrons_per_atom": 4.2, "centre_eV": -3.61, "lower_mark_eV": -6.7, "upper_mark_eV": -0.9}}, "states_at_the_fermi_level_per_eV_per_atom": 0.32, "mean_states_per_eV_per_atom_in_ranges_from_the_fermi_level": {"−1.5 to 0 eV": 0.47, "−0.3 to 0 eV": 0.33, "0 to 0.3 eV": 0.35, "0 to 1.5 eV": 0.4}, "shares_at_the_fermi_level_percent": {"Te 5p": 47, "Sb 5p": 23, "Au 5d": 8, "Sb 5s": 6, "Te 5s": 3, "the rest": 13}, "states_at_the_fermi_level_per_eV_per_atom_of_its_element": {"Au 5d": 0.11, "Sb 5s": 0.083, "Sb 5p": 0.29, "Te 5s": 0.019, "Te 5p": 0.3}}, "ground_state": {"method": "r²SCAN+rVV10", "program": "our DFT code", "energy_above_hull_meV_per_atom": 64, "magnetic_order": "none"}, "notes_on_the_results": {"notes": ["Part of Sb 5p lies far down, among the s bands, which pull its lower mark down to −9.3 eV, so that isn't given as a value.", "Within 1.5 eV of the Fermi level the density of states, per eV and atom and averaged over about 0.1 eV, is highest (0.61) at the lower end of that range. Within 1.5 eV of the Fermi level it is lowest (0.30) at +0.45 eV."]}, "run_times": {"this_property": ["Our DFT code, r²SCAN+rVV10 single point with density of states (4 atoms, 10×10×10 k-mesh, 18×18×18 k-mesh for the density of states): 14 s on 16 vCPUs (AMD EPYC)."]}}